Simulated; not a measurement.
{"fragment": "MoF6", "formula": "MoF6", "face": "Mo₃Si(110)", "about": "Part of a network of reactions for the thermal atomic layer deposition of Mo3Si on itself. The slab was cut from the crystal at rev-vdW-DF2's lattice (a = 4.891 Å), and is 6.7 Å thick, with its lowest 44% of atoms held and Si outermost. In rev-vdW-DF2 it had the lowest surface energy of 15 endings of 5 low-index faces that aren't polar, each in its smallest cell, at chemical potentials midway between those of the film's equilibria with its two neighbouring solids. In rev-vdW-DF2's tests of this slab with Cl, CO and an adatom, a finer k-mesh than the energies' moved an energy of adsorption by up to 0.008 eV (0.5%), a wider cell (where the site was the same) by 0.005 eV (0.3%), and more held layers by 0.05 eV (3.1%), where the percentages are of those energies' mean size.", "method": "Plane-wave PAW DFT. rev-vdW-DF2 made the structures and vibrations, from starts that learned potentials proposed, and r²SCAN+rVV10, optB88-vdW and RPBE are single points on those structures. optB88-vdW is close kin to rev-vdW-DF2, so their agreement shows little, and RPBE has no dispersion, so it binds large fragments too weakly. A star marks what is adsorbed. Each fragment is alone in its cell on a clean face, where a film that grows is crowded and rough. Energies are electronic, with no zero-point energy unless they say so. The slab is Mo48Si24, with its lowest 32 atoms held, in a cell of 1.35 nm² by 25 Å, with a dipole correction. Its k-mesh is 2×2 shifted for structures and 3×3 shifted for energies, which are extrapolated from a Gaussian smearing of 0.2 eV. Each energy had a search for lower electronic states. rev-vdW-DF2's also tested for a magnet, and the other methods have spin only where it found one. Free molecules and solids were relaxed in rev-vdW-DF2 too, in cells and meshes of their own, and each method has one cutoff for them and the slab. Atoms count as bonded within 1.22 times the sum of their covalent radii plus 0.1 Å, and hollows of different stacking aren't told apart. Wavenumbers are with the slab held still, so by the reduced mass the stretch of a bond to one of its atoms is too low, by up to about half where that atom is much the lighter.", "search": "The learned potential PET-MAD relaxed 112 starts, which were made by bringing the free molecule down onto the face, so a form that lies behind a barrier isn't among them. It then tried 96 changes to the lowest. Another learned potential relaxed 144 more starts. DFT relaxed 5 of the proposed structures. Its metal stayed off the slab. ", "known_errors": ["Against 9 binding energies of H, O and small molecules on Ru, Rh and Ir, derived from measurements, the mean absolute error was 0.33 eV (29% of the mean size) in rev-vdW-DF2, 0.49 (43%) in r²SCAN+rVV10, 0.33 (29%) in optB88-vdW and 0.29 (25%) in RPBE. In rev-vdW-DF2, all of them were too strong. RPBE's error is mostly that of NH₃ and two alkanes, which it binds too weakly or not at all. In rev-vdW-DF2, 7 differences between them of over 0.2 eV (0.61 on average) were 25% off, and 100% had the right sign. So rev-vdW-DF2 missed our pass mark (0.2 eV and 25%, with differences under 50% off and 85% right in sign). Trends between faces are barely tested. No measured case had a halogen, a precursor or a large ligand, or was on Mo or a compound.", "In all 26 whole reactions that were checked against tabulated enthalpies (of metal halides, carbonyls and RuO₄), all four methods put the way from the gaseous precursor to the film too far uphill, by a mean 1.6 to 1.9 eV a molecule (47% to 57% of the mean size). Their spread doesn't show this error, and how it's shared among the steps is unknown.", "A random 75 early fragments were searched again, about three times as hard and from another seed. In rev-vdW-DF2 that found a state over 0.1 eV lower (3% of a mean formation energy) in 6 of them, by at most 0.8 eV. The larger ones among them had had about 50 to 65 starts on PET-MAD, where later ones have 112."], "adsorption_energy_eV": {"reaction": "MoF6(g) → MoF6*", "rev-vdW-DF2": -1.98, "r²SCAN+rVV10": -2.59, "optB88-vdW": -2.22, "RPBE": -1.26, "range": "1.33 eV, 66% of their mean size (0.61 eV without RPBE)", "signs": "agree"}, "formation_energy_eV": {"reaction": "Mo(solid) + 6 HF(g) → MoF6* + 3 H2(g)", "rev-vdW-DF2": -3.41, "r²SCAN+rVV10": -4.13, "optB88-vdW": -4.1, "RPBE": -2.4, "range": "1.73 eV, 49% of their mean size (0.72 eV without RPBE)", "signs": "agree"}, "desorption": {"about": "Whole, by detailed balance with an ideal gas, assuming that every collision sticks with no barrier, on 15 sites a nm². It may react sooner. The adsorbate's atoms vibrate harmonically on a rigid slab, with imaginary modes and those under 50 cm⁻¹ raised to that, which understates the entropy of what is loosely bound.", "°C": [200, 300, 400], "rev-vdW-DF2_zero_point_change_on_adsorbing_eV": -0.03, "free_energy_of_adsorption_at_10_Pa_eV": {"rev-vdW-DF2": [-0.84, -0.61, -0.38], "r²SCAN+rVV10": [-1.45, -1.22, -1.0], "optB88-vdW": [-1.08, -0.85, -0.63], "RPBE": [-0.12, 0.11, 0.33]}, "log10_rate_constant_per_s": {"rev-vdW-DF2": [-5.2, -1.6, 0.8], "r²SCAN+rVV10": [-11.7, -7.0, -3.8], "optB88-vdW": [-7.8, -3.8, -1.0], "RPBE": [2.5, 4.7, 6.2], "range": [14.2, 11.7, 10.0], "range_without_RPBE": [6.5, 5.4, 4.6]}}, "in_rev-vdW-DF2": {"bonded": "F to 1 Si (×2); F to 1 Mo", "bonds_to_the_slab_Å": {"F2–Si(s)": [1.74], "F5–Si(s)": [1.75], "F7–Mo(s)": [2.27]}, "own_bonds_Å": {"Mo1–F2": 2.2, "Mo1–F3": 1.85, "Mo1–F4": 1.87, "Mo1–F5": 2.23, "Mo1–F6": 1.86, "Mo1–F7": 1.98}, "bader_charge_e": -1.64, "bader_charges_e": {"Mo1": 2.47, "F2": -0.85, "F3": -0.57, "F4": -0.57, "F5": -0.86, "F6": -0.57, "F7": -0.69}, "work_function_eV": {"clean": 4.7, "with_it": 5.58}, "d_band_centre_of_the_bonded_atoms_when_clean_eV": -0.28, "moment_of_the_cell_μB": 1.78, "largest_move_of_a_slab_atom_Å": 0.15, "wavenumbers_cm-1": "37 61 68 86 93 103 140 154 179 192 196 215 229 239 287 415 425 445 623 654 682", "poses_and_their_eV_above_it_on_the_structures_mesh": [["F to 1 Si (×2); F to 1 Mo", 0.0], ["F to 1 Mo (×2); F to 1 Si", 0.14], ["F to 1 Si; F to 1 Mo", 0.26], ["F to 1 Mo; F to 1 Si (×2)", 0.32], ["F to 1 Mo (×2)", 0.34]], "structure_Å": "Mo1 0.00 0.00 2.99; F2 -1.75 0.47 1.75; F3 -0.23 1.77 3.46; F4 -1.22 -0.88 4.10; F5 1.59 0.94 1.73; F6 1.44 -0.64 3.97; F7 -0.05 -1.47 1.68; Si(s) -2.06 0.08 0.08; Si(s) 1.97 1.47 0.11; Mo(s) -0.42 -1.90 -0.52"}, "run_times": ["a search for a fragment's poses with the learned potential PET-MAD (79 atoms): 708 s on 16 vCPUs (AMD EPYC).", "relaxations with a learned potential, and not DFT (79 atoms): 17 s on one shared H100.", "rev-vdW-DF2 relaxation of a slab, 6 runs (72 to 79 atoms): 31 to 424 s each on 16 vCPUs (AMD EPYC).", "rev-vdW-DF2 single point on a slab, with a search for lower electronic states, 3 runs (72 to 79 atoms): 15 to 626 s each on 16 vCPUs (AMD EPYC).", "r²SCAN+rVV10 single point on a slab, with a search for lower electronic states, 2 runs (72 to 79 atoms): 108 to 958 s each on 16 vCPUs (AMD EPYC).", "optB88-vdW single point on a slab, with a search for lower electronic states, 2 runs (72 to 79 atoms): 43 to 548 s each on 16 vCPUs (AMD EPYC).", "RPBE single point on a slab, with a search for lower electronic states, 2 runs (72 to 79 atoms): 35 to 451 s each on 16 vCPUs (AMD EPYC).", "rev-vdW-DF2 force constants of an adsorbate by finite differences in the DFT code, 2 runs (79 atoms): 564 to 875 s each on 16 vCPUs (AMD EPYC)."]}